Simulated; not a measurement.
{"formula": "La2Ru2In", "space_group": "Immm", "property": "Mössbauer parameters", "of": {"nucleus": "99Ru"}, "method": {"name": "r²SCAN", "program": "dft", "known_error": "In our tests its isomer shifts missed 11 measured ones by 0.06 mm/s on average, of a range of 1.9."}, "notes": ["The parameters are for atoms at rest. Velocities are for the γ ray of 89.4 keV. The coupling is eQVzz, for the excited level's tabulated quadrupole moment Q of +231 mb (Stone, IAEA, INDC(NDS)-0833, 2021).", "The isomer shift is against Ru metal, from the density at the nucleus by a straight line that is fitted to the measured shifts of 11 sites. Four of those are complex ions, which we calculated in salts of our own choice. We haven't compared this nucleus's calculated couplings with measured ones.", "Spin–orbit coupling is left out, which can move the gradients at and beside In. In our tests it moved some heavy elements' by next to nothing, and Bi's in Bi₂Se₃ by over half."], "structure": {"cell": {"a": 4.51, "b": 5.918, "c": 8.873}, "sites": [["La", "4i", 0, 0, 0.2915], ["Ru", "4g", 0, 0.291, 0], ["In", "2b", 0, 0.5, 0.5]], "relaxed_in": "r²SCAN", "starting_structure": "a calculated one from the Alexandria database"}, "values": {"sites": {"Ru": {"isomer_shift_mm_per_s": 0.03, "quadrupole_coupling_mm_per_s": -0.08, "Vzz_1e21_V_per_m2": -0.99, "asymmetry": 0.36, "Vzz_axis": "along b (towards a neighbouring Ru)"}}}, "ground_state": {"method": "r²SCAN", "program": "dft", "energy_above_hull_meV_per_atom": 73, "magnetic_order": "none"}, "notes_on_the_results": {"notes": ["By Löwdin's projections, Ru's d orbitals hold 7.46 electrons, and dxy + dx²−y² − (dxz + dyz)/2 − dz² is +0.23, with z along the axis of Vzz. These counts move charge from anions to cations, so they compare only between sites with like neighbours, and to about 0.03 electron. A positive imbalance makes Vzz more positive, but uneven p orbitals, which aren't counted, often outweigh it."]}, "run_times": {"this_property": ["r²SCAN single point with electric field gradients (5 atoms, 3,456 k-points): 15 s on 16 vCPUs (AMD EPYC).", "r²SCAN single point with electric field gradients (5 atoms, 1,600 k-points): 32 s on 4 vCPUs (Intel Xeon).", "r²SCAN single point (5 atoms, 756 k-points): 27 s on 4 vCPUs (Intel Xeon).", "Together these used 7.9 vCPU-minutes."]}}